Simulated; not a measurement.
{"formula": "Zr2NbIr", "space_group": "P4/mmm", "property": "plasma frequency and Fermi velocity", "method": {"name": "r²SCAN", "program": "The DFT code and BoltzTraP2 26.3.1", "known_error": "In our tests on 28 metals, its plasma frequencies missed the measured ones by 13% in the median and were mostly too high, most of all in the magnets Fe and FeSn, at 1.7 and 2.6 times the measured."}, "notes": ["BoltzTraP2 interpolated the bands from 252 irreducible k-points. The sums over the Fermi surface are at 300 K, without spin–orbit coupling. The plasma frequency is Drude's, unscreened. All electrons are taken to have one mean free path λ, which isn't calculated. Correlations that make electrons heavier are left out."], "values": {"plasma_frequency_eV": 5.74, "rms_fermi_velocity_1e5_m_per_s": 4.44, "resistivity_times_mean_free_path_1e-16_ohm_m2": 7.58, "lowest_plasma_frequency_eV": 5.63, "highest_plasma_frequency_eV": 5.95, "resistivity_times_mean_free_path_along_best_axis_1e-16_ohm_m2": 7.28, "resistivity_times_mean_free_path_along_worst_axis_1e-16_ohm_m2": 7.75}, "structure": {"cell": {"a": 4.731, "c": 3.323}, "sites": [["Zr", "2e", 0, 0.5, 0.5], ["Nb", "1a", 0, 0, 0], ["Ir", "1c", 0.5, 0.5, 0]], "relaxed_in": "r²SCAN", "starting_structure": "a calculated one from the Alexandria database"}, "ground_state": {"method": "r²SCAN", "program": "dft", "energy_above_hull_meV_per_atom": 125, "magnetic_order": "none"}, "notes_on_the_results": {"notes": ["The plasma frequency is 5.63 eV in the ab plane and 5.95 along c, with a root mean square of 5.74. On their own k-mesh, these sums have 1.19 states per eV and atom at the Fermi level.", "The resistivity times λ is 7.75 × 10⁻¹⁶ Ω m² in the ab plane and 7.28 along c, with a harmonic mean of 7.58."]}, "run_times": {"this_property": ["r²SCAN single point with band energies, 3 runs (4 atoms, 588 k-points): from 9 s (bands at 110 k-points) to 11 s (bands at 252 k-points) on 4 vCPUs, summing to 29 s.", "BoltzTraP2, band interpolation and Boltzmann transport, 2 runs (4 atoms, 6 bands): 8 s (110 irreducible k-points) and 9 s (252 irreducible k-points) on 4 vCPUs (Intel Xeon).", "Together these used 3.1 vCPU-minutes."]}}